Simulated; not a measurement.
{"formula": "CsSr2YBr8", "space_group": "P2/m", "property": "band gap", "method": {"name": "HSE06, without phonons or spin–orbit coupling, but for the values that name the coupling", "program": "dft"}, "notes": ["Coordinates of k are in the reciprocal axes of the conventional cell."], "structure": {"cell": {"a": 6.891, "b": 9.57, "c": 6.957, "beta": 89.98}, "sites": [["Cs", "1a", 0, 0, 0], ["Sr", "2l", 0.5, 0.2514, 0.5], ["Y", "1b", 0, 0.5, 0], ["Br", "2m", 0.2529, 0, 0.5832], ["Br", "2n", 0.2404, 0.5, 0.6624], ["Br", "4o", 0.2484, 0.298, 0.1456]], "relaxed_in": "r²SCAN+rVV10", "starting_structure": "a calculated one from the Alexandria database"}, "values": {"band_gap_eV": 4.79, "gap_type": "indirect, but nearly direct", "valence_top_at": "zone-boundary point k = (0, 0.5, 0)", "conduction_bottom_at": "Γ", "least_direct_gap_eV": 4.8, "least_direct_gap_at": "Γ", "band_gap_with_spin_orbit_eV": 4.74}, "ground_state": {"method": "r²SCAN+rVV10", "program": "dft", "energy_above_hull_meV_per_atom": 97, "band_gap_eV": 4.03, "magnetic_order": "none"}, "notes_on_the_results": {"notes": ["The gap with spin–orbit coupling is HSE06's, less the 0.05 eV that the coupling takes from the gap in r²SCAN on this structure."], "on_the_method": {"known_error": "In our tests on ten ionic halides to which it gave 4 to 6 eV, HSE06 was 1.1 to 2.6 eV narrower than the measured band gap."}}, "run_times": {"this_property": ["HSE06 single point with band energies (12 atoms, 12 k-points, bands at 6 k-points): 16 s on 16 vCPUs (Intel Xeon).", "r²SCAN single point, 2 runs (12 atoms): 14 s (24 k-points) and 33 s (96 k-points) on 4 vCPUs (Intel Xeon).", "r²SCAN single point with band energies, 2 runs (12 atoms, 24 k-points): 11 s (bands at 65 k-points) and 17 s (bands at 38 k-points) on 16 vCPUs (Intel Xeon).", "r²SCAN+SOC single point with band energies (12 atoms, 24 k-points, with a search for the band edges over many further k-points): 33 s on 16 vCPUs (Intel Xeon).", "Together these used 24 vCPU-minutes.", "Of these, the runs added for a study of the band edges with spin–orbit coupling (methods run: r²SCAN, r²SCAN+SOC) used 19 vCPU-minutes.", "A calculation may also rest on runs that weren't added for it."]}}